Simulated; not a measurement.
{"formula": "ZnSnF6", "space_group": "R-3", "property": "point defect", "of": {"defect": "interstitial Sn"}, "method": {"name": "r²SCAN supercell at one k-point, searched from several starting structures in PBEsol, corrected for its size, and set against HSE06's band edges", "program": "VASP 6.6.1, with our DFT code for the band edges and the permittivity, and pydefect 0.10.1 for the correction", "known_error": "This sort of defect wasn't checked systematically, but donors' levels deeper than 0.1 eV were 0.4 eV from measured ones on average, and anion vacancies' 0.6 eV; formation energies were 0.5 eV off for Schottky and Frenkel pairs, nearly all in halides, and a like calculation of neutral oxygen vacancies was 0.8 eV off."}, "notes": ["Charges from +4 to 0 were calculated, in a supercell of 64 atoms whose images lie 10.3 Å apart. There, at one mean-value k-point, away from Γ, VASP relaxed 19 defect structures with PBEsol, and then, with r²SCAN, the best at each charge that the defect held. A relaxation stops, often at its first step in the second functional, once it is predicted to gain under 4 meV more in the first or 8 meV in the second, and that gain is counted. One that runs out of steps may have up to 50 meV left. The size correction (after Kumagai and Oba) uses a static permittivity of 5.7 to 6.4 by axis.", "The remaining notes are on the crystal's structure and ground state.", "The gap of a halide in r²SCAN is typically 25 to 35% too narrow, by our tests."], "caution": "Some of these results are doubtful; see the notes after them.", "structure": {"cell": {"a": 5.137, "c": 13.936}, "sites": [["Zn", "3a", 0, 0, 0], ["Sn", "3b", 0, 0, 0.5], ["F", "18f", 0.0037, 0.373, 0.2488]], "relaxed_in": "r²SCAN", "starting_structure": "a calculated one from the Materials Project"}, "values": {"stable_charges": null, "transition_levels": null, "formation_energy_with_fermi_level_at_valence_band_top_eV": null, "formation_energy_with_fermi_level_in_mid_gap_eV": null}, "ground_state": {"method": "r²SCAN", "program": "our DFT code", "energy_above_hull_meV_per_atom": 0, "magnetic_order": "none"}, "notes_on_the_results": {"notes": ["The band edges are HSE06's, by our DFT code, 6.4 eV apart. Aligned by the mean electrostatic potential, HSE06's valence-band top lies 1.34 eV below r²SCAN's, and its conduction-band bottom 0.41 eV above r²SCAN's, whose gap is 4.61 eV with the supercell's settings. These values leave out spin–orbit coupling, which hardly changes the ground state's gap. Unless it is said below, a deep level stays put while those edges move, so its depth changes by that edge's shift.", "The defect's levels aren't settled, since at a charge of 0 the whole cell rearranged. Started from the same rearrangement, the perfect supercell gains nothing that matters in PBEsol, so the rearrangement is the defect's own, and reaches too far for this cell.", "The study goes on without counting those runs of the defect, so none of the numbers below is settled. As the Fermi level rises through the gap, the defect's charge goes from +4 to +2, then 0. (+4/+2) lies 2.40 eV above the valence-band top and 3.95 eV below the conduction-band bottom. It takes more than one electron at once (negative U), and there the charge +3 lies 0.27 eV higher. (+2/0) lies 4.97 eV above the valence-band top and 1.38 eV below the conduction-band bottom. It takes more than one electron at once (negative U), and there the charge +1 lies 0.19 eV higher.", "At a charge of +2, it has 9 F at 2.30 to 2.70 Å. At a charge of +4, it has 6 F at 1.98 to 2.02 Å, and one Zn atom has moved 2.1 Å away from it. At a charge of 0, it has 6 F at 2.20 to 2.36 Å.", "Formation energy, not settled: −0.32 eV with the Fermi level in mid-gap (−11.49 eV at the valence-band top and 3.27 eV at the conduction-band bottom), under the conditions of growth that favour the defect most, with a chemical potential, counted from the element at 0 K, of −0.83 eV for Sn, in equilibrium with solid ZnF₂ from the Materials Project and solid Sn₃F₈ from the Materials Project. Under the conditions that favour it least, it costs 8.55 eV more. Where the energy is below zero, the defect would form until it had moved the Fermi level.", "At a charge of +4 the defect can capture an electron from the conduction-band bottom, which frees 3.68 eV. Its luminescence isn't settled, since its levels aren't, so these numbers are only for information. The atoms then move, by 2.7 amu^½ Å in mass-weighted distance, and give 1.36 eV to phonons, so the emission peaks at 2.32 eV. Of that relaxation, 0.56 eV is the correction for the cell's size, mostly for the ions' polarisation beyond it. The motion and its forces are only those within the cell. By the forces that set off that motion, the phonons' mean energy is 35 meV, and so the Huang–Rhys factor is 39. That makes the band 0.51 eV wide at half its height in the cold, and 0.67 eV at 300 K. The two states' parabolas cross 0.99 eV up, which is the classical barrier to capture without light. Any error in HSE06's gap passes into these energies. This capture is at the level (+4/+3), 2.68 eV above the valence-band top and 3.68 eV below the conduction-band bottom. That isn't among the levels above, since the state at a charge of +3 misses being stable by 0.27 eV where it comes nearest. In that state, with one unpaired electron and 48% of the atoms' spin on one Sn, it has 6 F at 2.09 to 2.23 Å, and one Zn atom has moved 2.2 Å away from it.", "At a charge of 0 at least one starting structure didn't settle, or rearranged the whole cell, and is left out. No run was made at a negative charge, since the search stops where PBEsol shows no level of the defect's own for more electrons, so such a state isn't ruled out.", "These further numbers aren't settled. Another state at a charge of 0 isn't counted, since the whole cell rearranged. If it is counted, then by r²SCAN's own states, at +4, +3, +2, +1 and 0, (+2/0) lies 1.49 eV below the conduction-band bottom.", "Each charge's spin was chosen at a k-point that splits degenerate levels, and in PBEsol unless another came close there, so a higher one may be the true one. Only its likeliest places were calculated, so a lower one may have been missed. At a charge of +4 it has pushed one Zn so far that it may have taken that atom's site, and left that atom as the interstitial. The two may then cost less apart. Only the nearest neighbours are listed, so longer bonds may be left out."]}, "run_times": {"this_property": ["Our DFT code, r²SCAN single point (8 atoms, 98 k-points): 6 s on 4 vCPUs (AMD EPYC).", "Our DFT code, HSE06 single point (8 atoms, 4×4×4 k-mesh): 11 s on 16 vCPUs (AMD EPYC).", "Our DFT code, r²SCAN single point with band energies (8 atoms, 6×6×6 k-mesh, bands at 4 k-points): 7 s on 4 vCPUs (AMD EPYC).", "Our DFT code, r²SCAN DFPT Γ-point phonons, permittivity and Born charges with their ground state (8 atoms, 98 k-points, further k-points of its own for the field's response): 11 s on 16 vCPUs (AMD EPYC).", "pydefect, finite-size charge corrections, 20 runs: 2 s each on 4 vCPUs (Intel Xeon), summing to 40 s.", "Its runs, timed or not, include those on the perfect crystal, and any on an element, but not those behind its hull of competing phases."]}}